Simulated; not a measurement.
{"formula": "NiAl", "space_group": "Pm-3m", "property": "relaxed structure and ground state", "method": {"name": "RPBE", "program": "dft", "in_general": "The crystal is relaxed with density functional theory in a plane-wave PAW code, using RPBE, a GGA functional, with spin. DFT starts from a learned potential's guess (PET-MAD or PET-OMat) where that lies near the starting structure, and from the starting structure too where the guess goes far. A few collinear magnetic orders are tried wherever a moment survives, and the relaxation keeps the starting symmetry unless such an order lowers it. All this is at 0 K, for perfectly ordered crystals, without zero-point energy, spin–orbit coupling, a Hubbard U or long-range dispersion forces."}, "values": {"volume_Å3_per_atom": 12.4, "density_g_per_cm3": 5.74, "formation_energy_eV_per_atom": -0.637, "band_gap_eV": 0.0, "magnetic_order": "none"}, "structure": {"cell": {"a": 2.916}, "sites": [["Ni", "1a", 0, 0, 0], ["Al", "1b", 0.5, 0.5, 0.5]], "relaxed_in": "RPBE", "starting_structure": "a measured one from the Crystallography Open Database", "before_relaxation": {"space_group": "Pm-3m", "cell": {"a": 2.881}, "sites": [["Ni", "1a", 0, 0, 0], ["Al", "1b", 0.5, 0.5, 0.5]]}}, "measured": ["Measured at an unlisted temperature: a = 2.881 Å (Wyckoff, Crystal Structures, volume 1, 1963; COD 9008802). The relaxed volume is 3.7% larger."], "notes_on_the_results": {"notes": ["Relaxed NiAl: space group Pm-3m, 2 atoms in the primitive cell, 12.40 Å³ per atom, 5.74 g/cm³", "Neighbours: Ni has 8 Al at 2.53 Å and 6 Ni at 2.92 Å. Al has 8 Ni at 2.53 Å and 6 Al at 2.92 Å.", "Formation energy: −0.637 eV per atom, from ferromagnetic fcc Ni (space group Fm-3m) and fcc Al (space group Fm-3m).", "Magnetism: no moments. No lower state came from starting with parallel spins.", "Band gap (RPBE): none, so it is a metal. The density of states at the Fermi level, averaged over about 0.1 eV, is 0.43 per eV per atom."]}, "run_times": {"this_calculation": ["RPBE single point, 4 runs (2 atoms): from 1 s (500 k-points, spin-polarised) to 2 s (2,000 k-points, spin-polarised, light settings) on 4 vCPUs (AMD EPYC), summing to 5 s.", "RPBE relaxation, 2 runs (2 atoms): 4 s (3,456 k-points, 5 steps) and 5 s (8,788 k-points, 4 steps) on 4 vCPUs (AMD EPYC).", "RPBE single point with band energies (2 atoms, 2,048 k-points, bands at 288 k-points): 1 s on 4 vCPUs (AMD EPYC).", "Together these used 60 vCPU-seconds."]}}